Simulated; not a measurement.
{"formula": "SrBe2As2", "space_group": "P-3m1", "property": "relaxed structure and formation energy", "method": {"name": "r²SCAN", "program": "dft", "known_error": "On compounds other than oxides and halides in our tests, it missed measured formation enthalpies by 0.06 eV per atom and volumes by 1.6% on average. Its competing phases and elements may have used any of our builds. Put on one zero, their energies agreed within 0.13 meV per atom in nine of ten, but about one magnetic run in fifty ended in another state."}, "notes": ["A learned potential took the relaxation's first steps, and DFT finished it. No distortion of lower symmetry was looked for, except any that an order of spins or orbitals brings, so the crystal may be unstable against one.", "The hull is built from a list of measured and predicted phases of these elements, in the same method. Most of those were relaxed by a learned potential and then loosely by DFT, which in a few left the potential's cell as it was.", "The formation energy is relative to fcc Sr (ferromagnetic in r²SCAN, unlike the real metal; the moments lower that metal by about 8 meV per Sr atom), hcp Be and black As (not its usual form)."], "structure": {"cell": {"a": 3.945, "c": 7.095}, "sites": [["Sr", "1a", 0, 0, 0], ["Be", "2d", "1/3", "2/3", 0.3804], ["As", "2d", "1/3", "2/3", 0.7082]], "relaxed_in": "r²SCAN", "before_relaxation": {"source": "a calculated one from the Open Quantum Materials Database", "space_group": "P-3m1", "cell": {"a": 3.953, "c": 7.12}, "sites": [["Sr", "1a", 0, 0, 0], ["Be", "2d", "1/3", "2/3", 0.3791], ["As", "2d", "1/3", "2/3", 0.7076]]}}, "values": {"formation_energy_eV_per_atom": -0.724, "energy_above_hull_meV_per_atom": 15, "cohesive_energy_eV_per_atom": 3.75, "band_gap_eV": 0.89, "gap_is_direct": false, "least_direct_gap_eV": 1.44, "density_g_per_cm3": 4.44, "volume_Å3_per_atom": 19.12, "magnetic_order": "none", "dimensions_of_bonding": 3, "is_polar": false, "nearest_neighbours_Å": {"Be–As": 2.33, "Sr–As": 3.08}, "neighbours": {"Sr": "6 As at 3.08 Å [SrAs₆ octahedron, angles 80 to 100°]", "Be": "4 As (1 at 2.33 and 3 at 2.36 Å) [BeAs₄ tetrahedron, angles 105 to 113°]", "As": "4 Be (1 at 2.33 and 3 at 2.36 Å) and 3 Sr at 3.08 Å"}, "shortest_distances_of_other_pairs_Å": {"Be–Be": 2.84, "Sr–Be": 3.53, "Sr–Sr": 3.94}, "lowest_mixture_of_other_formulas": [{"formula": "Be3As2", "space_group": "P-42_1m", "share_of_atoms": 0.5, "formation_energy_eV_per_atom": -0.183, "structure_is_from": "our own calculations"}, {"formula": "Sr2BeAs2", "space_group": "Ibam", "share_of_atoms": 0.5, "formation_energy_eV_per_atom": -1.114, "structure_is_from": "our own calculations"}], "energy_above_that_mixture_meV_per_atom": -75}, "notes_on_the_results": {"notes": ["Through its 6 As, Sr shares edges with 6 Sr and 6 Be, and corners with 12 Be. Through its 4 As, Be shares edges with 3 Sr and 3 Be, and corners with 6 Sr and 6 Be (Be–As–Be 113°).", "The crystal lies 15 meV per atom above another structure of this formula, one from OQMD in space group I4/mmm. That structure has a formation energy of −0.738 eV per atom and 18.5 Å³ per atom, and is listed with 5 atoms in its primitive cell. On its own mesh of k-points, that structure's gap is 1.0 eV in r²SCAN (a full calculation, which looks between those k-points, may find it up to 1 eV narrower, or closed).", "The relaxed crystal is itself among the listed phases, one built by analogy with a form of CaBe₂As₂.", "No moments survive from a start with parallel spins.", "The band gap is indirect, from Γ to M. The least direct gap lies at Γ.", "At its size, the gap in r²SCAN is typically 20 to 40% too narrow, by our tests, and can be under half the real one."]}, "run_times": {"relaxation_and_ground_state": ["The learned potential PET-MAD, first guess at the structure, which DFT may not use (5 atoms): 14 s on 4 vCPUs (AMD EPYC).", "r²SCAN single point, 2 runs (5 atoms): 6 s (450 k-points) and 12 s (144 k-points, spin-polarised) on 4 vCPUs (Intel Xeon).", "r²SCAN relaxation (5 atoms, 243 k-points, 5 steps): 9 s on 4 vCPUs (Intel Xeon).", "r²SCAN single point with band energies, 2 runs (5 atoms, 288 k-points): 6 s (bands at 9 k-points) and 11 s (bands at 162 k-points) on 4 vCPUs (Intel Xeon).", "Together these used 3.9 vCPU-minutes."]}}